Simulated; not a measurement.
{"formula": "ZnWO4", "space_group": "P2/c", "property": "the elastic constants, and the bulk, shear and Young's moduli", "method": {"name": "small strains, starting from the crystal as relaxed in PBEsol", "program": "our DFT code", "run_in": "PBEsol", "as_run": ["Our DFT code strained the relaxed crystal, in PBEsol."], "in_general": "The cell is strained slightly along each independent direction, its atoms are relaxed, and the elastic constants are read from the stresses, in the ground state's own method and magnetic order. The moduli are Hill's means for a dense polycrystal at 0 K. They say how a perfect crystal gives at first, and nothing of when it yields or breaks. Our DFT code, VASP or ABINIT gives the forces and stresses, and our own scripts fit the constants to them. Outside our DFT code they also relax the atoms, and they correct VASP's stress for its cutoff."}, "notes": ["Our DFT code strained the relaxed crystal, in PBEsol."], "values": {"bulk_modulus_in_GPa": 157, "shear_modulus_in_GPa": 54, "Young's_modulus_in_GPa": 146}, "structure": {"cell": {"a": 4.665, "b": 5.715, "c": 4.908, "beta": 90.59}, "sites": [["Zn", "2e", 0, 0.1779, 0.25], ["W", "2f", 0.5, 0.6814, 0.25], ["O", "4g", 0.2426, 0.1239, 0.597], ["O", "4g", 0.283, 0.3943, 0.0652]], "relaxed_in": "PBEsol", "starting_structure": "a measured one from the Crystallography Open Database"}, "notes_on_the_results": {"notes": ["Elastic constants in GPa (atoms relaxed under strains of about 1%, x along a and y in the plane of a and b): C₁₁ = 232, C₁₂ = 112, C₁₃ = 122, C₂₂ = 210, C₂₃ = 119, C₃₃ = 289, C₄₄ = 66.7, C₅₅ = 69.9, C₆₆ = 27.7, C₁₅ = 13.3, C₂₅ = 12.9, C₃₅ = 9.8, C₄₆ = −2.8.", "A polycrystal, by Hill's mean: bulk modulus 157 GPa, shear modulus 54.4 GPa, Young's modulus 146 GPa, Poisson's ratio 0.34."]}, "run_times": {"this_calculation": ["Our DFT code, PBEsol relaxation in a fixed cell for the elastic constants, 5 runs (12 atoms, 144 k-points): from 5 s (1 step) to 53 s (6 steps) on 4 vCPUs (Intel Xeon), summing to 2.4 min.", "Our DFT code, PBEsol relaxation in a fixed cell for the elastic constants, 4 runs (12 atoms, 144 k-points): from 16 s (7 steps) to 78 s (8 steps) on 16 vCPUs (Intel Xeon), summing to 2.2 min.", "Together these used 44 vCPU-minutes."]}}